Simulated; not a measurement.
{"material": "amorphous SiO₂/largely crystalline HfO₂ with an oxide layer of 75% Nb and 25% Al", "family": "dipole layers between amorphous silica and largely crystalline hafnia", "design": {"dopant": "Nb", "codopant": "Al", "share": 25}, "added_cations_1e14_per_cm2": {"Al": 1.81, "Nb": 5.44}, "method": "Learned potentials made this structure. NEP89 quenched the two films, and PET-MAD relaxed them, and then, with every mass set to 25 u, melted the middle of the stack at 5000 K, held it at 3200 K for 4.5 ps, cooled it to 1400 K in 9 ps and then to 100 K, and relaxed it. r²SCAN at 500 eV (PAW, Γ point, dipole correction) then relaxed it for up to 12 steps, towards 0.12 eV/Å. Atoms tagged 0 stayed where the potentials put them, and those tagged 2 moved as one body. The undoped stacks' and crystalline oxides' values were calculated beforehand in the DFT code, with the same PAW files. A threshold shift is the vacuum step of a blank, which is the same stack with a layer of HfO₂, less this stack's.", "check_against_measurements": "This method missed its check: for six elements, differences between mean shifts were 0.32 V off, where 0.25 was allowed and predicting no change gives 0.44. That supports a large change's direction, and not its size. The other quantities are unchecked. Measured with Al alone, in other stacks: +40 mV for each 10¹⁴/cm² (Suarez-Segovia et al., IEEE Electron Device Letters), and +0.12 V for 0.56 nm of its oxide (Zheng et al., IEEE Transactions on Electron Devices, 2022). No measured shift was compared for Nb.", "limits": "There is no silicon channel, gate metal or fixed charge, and the layer was put at the interface by hand. The potentials have no explicit long-range electrostatics. PET-MAD's energies favour large dipoles more than r²SCAN's do, so it probably exaggerates differences between layers. The slab's free faces can set its gap. The melt's height is fixed by an assumed volume for each oxide, which the added thickness mostly repeats.", "note": "This is one small glass. Its step scatters from glass to glass by 0.6 to 1.2 V, depending on the layer, so only the mean of many is a prediction. A state's shares are as the DFT code divides it among the atoms, and another division would give other shares.", "zero_of_the_shifts": "The blank only adds HfO₂ to HfO₂, which should shift nothing, yet its vacuum step lies 0.26 ± 0.05 V from that of the stack with no layer, for an unknown cause. So the zero of these shifts is unsure by about that much, and those from the blank were mostly more negative than the measured ones. This layer's mean shift is negative from the blank and positive from the stack with no layer, so the calculation doesn't show which way it moves a threshold.", "threshold_shift_of_all_cells_V": {"mean": -0.023, "standard_error": 0.067, "cells": 127, "mean_from_the_stack_with_no_layer": 0.238}, "r2SCAN": {"vacuum_step_hafnia_less_silica_eV": -2.127, "slab_gap_eV": 3.142, "highest_filled_state_shares": {"O": 0.95, "Si": 0.02, "Hf": 0.0, "Nb": 0.0, "Al": 0.03}, "lowest_empty_state_shares": {"O": 0.31, "Si": 0.0, "Hf": 0.04, "Nb": 0.65, "Al": 0.0}, "threshold_shift_V": 0.519, "largest_force_left_eV_per_angstrom": 0.075, "dopants": {"Al": {"effective_coordination_number": 3.8, "oxygen_bond_angstrom": 1.75, "share_of_its_oxygens_on_Si": 0.86, "share_of_its_oxygens_on_Hf": 0.0}, "Nb": {"effective_coordination_number": 4.77, "oxygen_bond_angstrom": 1.921, "share_of_its_oxygens_on_Si": 0.16, "share_of_its_oxygens_on_Hf": 0.68}}, "Si_O_Si_bridges": 42, "oxygens_on_one_Si": 12, "O_O_bonds": 0}, "structure_from_the_learned_potentials": {"cell_angstrom": [10.5, 10.5, 29.0], "elements": "O O O Si O Si O Si O O O Si Si O Si O Si O O Si O O O Si Si O O O Si Si O Si O Si O Si O Si O Si O O Si O Si O O O O Si O O O O O O O O O O Si O Si O Si O O O O O Si O Hf Hf O Hf O O O O O O Hf O Hf Hf O Hf O Hf O O O O O Hf Hf Hf O O Hf O Hf O O O O Hf Hf O O O Hf O O O Hf O O Hf O O O Hf O O O O O O Hf O Hf O O O Hf O O Hf O O Hf O O Nb Nb O Al O O O O O O Nb O O O Nb O O O O Nb Nb O O Al O", "tags": "11101001101000111110100100000011100101010110010010110101001111001000111022211212212212111122111211121212112121212212112221222121211121221212122111111111111111111111111111", "positions_angstrom": [[2.495, 5.875, 9.755], [4.422, 1.088, 12.115], [4.707, 0.213, 9.648], [3.048, 6.274, 8.275], [6.421, 6.987, 12.008], [3.704, 4.766, 5.81], [3.866, 1.414, 7.32], [4.754, 10.283, 11.2], [6.806, 5.506, 14.458], [5.513, 8.206, 5.195], [5.568, 5.753, 9.626], [8.765, 9.824, 6.128], [5.03, 0.634, 8.137], [2.208, 0.648, 5.371], [2.021, 9.736, 11.426], [4.148, 9.37, 18.126], [5.622, 7.111, 8.804], [8.521, 8.362, 11.232], [8.48, 1.583, 9.662], [8.962, 6.721, 6.319], [3.945, 4.88, 11.734], [8.94, 5.704, 7.599], [10.147, 10.12, 5.283], [2.642, 4.668, 10.819], [7.987, 1.631, 8.114], [7.657, 6.452, 5.348], [0.04, 3.918, 8.756], [5.44, 9.821, 7.246], [5.764, 9.775, 5.639], [8.961, 4.293, 8.395], [3.558, 9.176, 11.517], [6.903, 8.328, 11.157], [0.895, 1.554, 8.399], [3.611, 1.467, 5.72], [2.461, 5.691, 5.207], [6.638, 4.076, 15.108], [8.666, 0.412, 7.318], [9.274, 1.692, 11.075], [1.766, 6.825, 7.454], [0.839, 10.484, 8.8], [6.324, 6.992, 7.392], [8.299, 4.452, 9.861], [3.286, 0.963, 13.265], [6.371, 1.542, 8.187], [6.106, 6.777, 5.787], [9.309, 0.256, 11.817], [8.414, 3.063, 7.465], [5.112, 5.533, 5.384], [0.683, 8.824, 11.64], [1.471, 6.856, 5.845], [6.432, 8.232, 9.628], [10.033, 9.787, 9.496], [4.819, 0.511, 5.043], [2.402, 3.329, 9.901], [8.879, 8.308, 6.724], [1.932, 0.424, 12.552], [3.632, 4.993, 7.43], [3.628, 3.132, 5.397], [1.994, 10.283, 9.906], [0.296, 2.154, 10.79], [9.753, 9.389, 11.058], [8.896, 6.786, 16.615], [1.202, 9.896, 5.79], [1.726, 8.403, 5.31], [8.138, 4.286, 11.497], [1.096, 9.805, 7.394], [4.09, 7.516, 8.473], [7.354, 10.024, 5.311], [8.666, 2.83, 12.01], [1.56, 4.493, 12.065], [0.94, 2.783, 9.447], [10.402, 6.494, 5.577], [4.054, 9.45, 23.523], [9.31, 9.445, 23.535], [5.2, 0.697, 23.957], [2.771, 9.364, 19.808], [1.621, 4.185, 20.286], [0.274, 2.445, 22.138], [1.138, 9.337, 18.467], [5.526, 5.949, 22.138], [5.196, 4.2, 23.952], [8.12, 7.925, 14.107], [4.05, 5.946, 23.522], [8.056, 2.445, 21.952], [5.538, 0.762, 18.545], [1.391, 0.697, 22.42], [3.584, 7.804, 15.957], [10.348, 7.804, 17.897], [4.323, 6.084, 17.985], [8.308, 5.993, 19.888], [0.277, 9.446, 22.14], [8.052, 5.948, 21.951], [1.646, 0.684, 20.21], [6.945, 4.193, 20.269], [4.176, 4.243, 19.999], [1.386, 7.696, 22.416], [5.641, 4.268, 18.584], [2.977, 2.443, 19.789], [6.884, 7.703, 20.302], [2.76, 0.702, 23.895], [0.469, 0.712, 18.088], [10.453, 7.691, 23.95], [3.063, 6.013, 19.829], [5.196, 7.697, 23.953], [9.464, 4.114, 20.161], [6.924, 0.793, 20.342], [8.014, 0.697, 23.913], [5.643, 7.692, 18.531], [4.051, 2.446, 23.525], [4.133, 0.728, 19.931], [2.799, 5.943, 21.933], [6.272, 8.022, 16.525], [1.388, 4.195, 22.418], [2.805, 9.458, 21.935], [4.234, 2.602, 18.049], [5.531, 9.45, 22.143], [8.232, 2.461, 19.784], [1.156, 7.213, 16.535], [2.757, 4.198, 23.891], [9.308, 2.442, 23.534], [0.271, 5.944, 22.134], [9.453, 2.884, 18.05], [8.011, 7.697, 23.908], [6.642, 4.197, 22.434], [10.453, 4.194, 23.952], [6.876, 5.963, 18.464], [2.804, 2.444, 21.934], [1.49, 2.46, 18.382], [2.757, 7.699, 23.885], [9.288, 7.949, 19.677], [8.123, 9.55, 19.886], [1.984, 5.473, 18.193], [9.306, 5.943, 23.534], [4.194, 7.723, 19.993], [8.01, 4.196, 23.908], [8.06, 9.454, 21.952], [4.356, 2.672, 15.882], [10.458, 0.694, 23.955], [1.705, 7.612, 20.284], [6.646, 0.698, 22.437], [3.754, 10.35, 14.355], [5.53, 2.447, 22.144], [6.641, 7.698, 22.435], [8.093, 3.408, 15.46], [9.224, 9.295, 17.049], [0.362, 4.215, 18.721], [3.677, 9.762, 16.178], [8.809, 5.488, 12.342], [7.675, 6.425, 13.264], [5.689, 2.94, 14.449], [5.752, 4.138, 16.516], [0.344, 3.428, 14.329], [0.366, 4.384, 16.711], [9.981, 5.909, 18.673], [6.172, 9.67, 11.69], [1.947, 4.188, 13.883], [1.98, 5.923, 14.477], [9.365, 0.629, 19.395], [6.584, 4.25, 11.84], [8.012, 8.174, 15.947], [3.042, 2.369, 14.079], [6.705, 9.571, 18.492], [3.084, 4.251, 15.76], [2.235, 0.191, 16.653], [9.836, 3.035, 15.975], [2.658, 6.192, 16.386], [6.752, 2.444, 18.408], [10.311, 1.274, 16.227], [5.52, 5.448, 11.311], [5.04, 0.708, 16.487]]}, "structure_after_r2SCAN": {"cell_angstrom": [10.5, 10.5, 29.0], "elements": "O O O Si O Si O Si O O O Si Si O Si O Si O O Si O O O Si Si O O O Si Si O Si O Si O Si O Si O Si O O Si O Si O O O O Si O O O O O O O O O O Si O Si O Si O O O O O Si O Hf Hf O Hf O O O O O O Hf O Hf Hf O Hf O Hf O O O O O Hf Hf Hf O O Hf O Hf O O O O Hf Hf O O O Hf O O O Hf O O Hf O O O Hf O O O O O O Hf O Hf O O O Hf O O Hf O O Hf O O Nb Nb O Al O O O O O O Nb O O O Nb O O O O Nb Nb O O Al O", "tags": "11101001101000111110100100000011100101010110010010110101001111001000111022211212212212111122111211121212112121212212112221222121211121221212122111111111111111111111111111", "positions_angstrom": [[2.489, 5.89, 9.754], [4.386, 1.121, 12.105], [4.692, 0.22, 9.65], [3.048, 6.274, 8.275], [6.384, 7.012, 11.986], [3.704, 4.766, 5.81], [3.866, 1.414, 7.32], [4.723, 10.306, 11.202], [6.72, 5.58, 14.434], [5.513, 8.206, 5.195], [5.559, 5.766, 9.631], [8.765, 9.824, 6.128], [5.03, 0.634, 8.137], [2.208, 0.648, 5.371], [1.993, 9.749, 11.418], [4.015, 9.487, 18.092], [5.618, 7.118, 8.798], [8.492, 8.391, 11.22], [8.476, 1.597, 9.662], [8.962, 6.721, 6.319], [3.913, 4.901, 11.748], [8.94, 5.704, 7.599], [10.147, 10.12, 5.283], [2.623, 4.688, 10.815], [7.987, 1.631, 8.114], [7.657, 6.452, 5.348], [0.04, 3.918, 8.756], [5.44, 9.821, 7.246], [5.764, 9.775, 5.639], [8.961, 4.293, 8.395], [3.532, 9.2, 11.547], [6.875, 8.356, 11.144], [0.903, 1.556, 8.41], [3.611, 1.467, 5.72], [2.461, 5.691, 5.207], [6.524, 4.15, 15.074], [8.666, 0.412, 7.318], [9.26, 1.717, 11.074], [1.766, 6.825, 7.454], [0.837, 10.486, 8.794], [6.324, 6.992, 7.392], [8.298, 4.469, 9.864], [3.217, 1.031, 13.221], [6.371, 1.542, 8.187], [6.106, 6.777, 5.787], [9.289, 0.279, 11.817], [8.414, 3.063, 7.465], [5.112, 5.533, 5.384], [0.654, 8.845, 11.649], [1.471, 6.856, 5.845], [6.415, 8.253, 9.617], [10.024, 9.81, 9.498], [4.819, 0.511, 5.043], [2.397, 3.335, 9.922], [8.879, 8.308, 6.724], [1.88, 0.472, 12.504], [3.632, 4.993, 7.43], [3.628, 3.132, 5.397], [1.992, 10.265, 9.893], [0.285, 2.17, 10.798], [9.731, 9.414, 11.053], [8.737, 6.916, 16.596], [1.202, 9.896, 5.79], [1.726, 8.403, 5.31], [8.117, 4.309, 11.494], [1.096, 9.805, 7.394], [4.09, 7.516, 8.473], [7.354, 10.024, 5.311], [8.648, 2.856, 12.006], [1.502, 4.574, 12.029], [0.936, 2.787, 9.451], [10.402, 6.494, 5.577], [3.897, 9.574, 23.47], [9.154, 9.569, 23.482], [5.044, 0.821, 23.904], [2.633, 9.48, 19.756], [1.464, 4.311, 20.24], [0.118, 2.569, 22.086], [1.002, 9.454, 18.424], [5.369, 6.073, 22.085], [5.04, 4.324, 23.899], [8.03, 7.994, 14.066], [3.893, 6.07, 23.47], [7.9, 2.569, 21.899], [5.396, 0.887, 18.514], [1.235, 0.821, 22.368], [3.432, 7.902, 15.94], [10.196, 7.935, 17.858], [4.194, 6.186, 17.958], [8.168, 6.114, 19.836], [0.12, 9.571, 22.087], [7.895, 6.073, 21.898], [1.49, 0.805, 20.15], [6.794, 4.317, 20.215], [4.032, 4.366, 19.968], [1.23, 7.82, 22.364], [5.494, 4.392, 18.54], [2.833, 2.577, 19.735], [6.734, 7.829, 20.248], [2.604, 0.826, 23.843], [0.335, 0.826, 18.084], [10.297, 7.815, 23.897], [2.914, 6.13, 19.779], [5.039, 7.821, 23.901], [9.313, 4.235, 20.122], [6.767, 0.914, 20.294], [7.858, 0.821, 23.861], [5.506, 7.81, 18.475], [3.894, 2.57, 23.472], [3.975, 0.851, 19.887], [2.643, 6.067, 21.881], [6.137, 8.166, 16.477], [1.231, 4.319, 22.365], [2.649, 9.582, 21.882], [4.093, 2.725, 18.015], [5.375, 9.574, 22.09], [8.088, 2.583, 19.73], [1.01, 7.308, 16.516], [2.6, 4.322, 23.838], [9.152, 2.567, 23.482], [0.115, 6.068, 22.082], [9.31, 3.002, 18.01], [7.854, 7.822, 23.855], [6.485, 4.322, 22.381], [10.297, 4.318, 23.9], [6.745, 6.083, 18.414], [2.647, 2.569, 21.881], [1.346, 2.586, 18.341], [2.601, 7.823, 23.833], [9.138, 8.075, 19.63], [7.966, 9.674, 19.837], [1.856, 5.544, 18.137], [9.149, 6.067, 23.481], [4.048, 7.843, 19.942], [7.854, 4.32, 23.855], [7.904, 9.579, 21.9], [4.234, 2.753, 15.836], [10.301, 0.818, 23.902], [1.551, 7.724, 20.225], [6.489, 0.822, 22.385], [3.662, 10.434, 14.339], [5.374, 2.571, 22.091], [6.484, 7.822, 22.382], [7.963, 3.458, 15.423], [9.081, 9.422, 17.01], [0.205, 4.333, 18.669], [3.552, 9.864, 16.156], [8.768, 5.516, 12.355], [7.624, 6.472, 13.246], [5.562, 3.029, 14.41], [5.635, 4.225, 16.476], [0.274, 3.466, 14.297], [0.206, 4.5, 16.658], [9.85, 6.039, 18.64], [6.14, 9.688, 11.697], [1.856, 4.262, 13.844], [1.815, 6.005, 14.453], [9.21, 0.751, 19.363], [6.56, 4.271, 11.838], [7.881, 8.306, 15.891], [2.951, 2.443, 14.018], [6.558, 9.695, 18.448], [2.97, 4.34, 15.705], [2.14, 0.337, 16.632], [9.722, 3.118, 15.916], [2.504, 6.284, 16.333], [6.611, 2.558, 18.364], [10.202, 1.377, 16.22], [5.492, 5.462, 11.309], [4.921, 0.813, 16.463]]}, "run_times": ["melt and quench of 2 cells with the learned potential PET-MAD, 64 runs (170 atoms): 2,141 to 6,332 s each on 4 vCPUs (AMD EPYC, Intel Xeon).", "r²SCAN relaxation, 128 runs (170 atoms): 119 to 1,205 s each on 16 vCPUs (AMD EPYC, Intel Xeon).", "HSE06 single point, 4 runs (170 atoms): 407 to 812 s each on 16 vCPUs (AMD EPYC)."]}